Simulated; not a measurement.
{"formula": "PaIBr", "space_group": "C2/m", "property": "electric field gradients and quadrupole couplings", "method": {"name": "r²SCAN+rVV10", "program": "dft", "known_error": "In our tests on 74 crystals, none a known magnet or with a U, 83 quadrupole couplings lay typically 10% from the measured ones, but small ones can be far off, and in four salts with nearly degenerate d orbitals Fe's Mössbauer splittings were mostly 1.6 to 3 times too large."}, "notes": ["The gradients are for atoms at rest. Vzz is the tensor's principal value of largest size. A coupling is the size of eQVzz/h, for the isotope's tabulated quadrupole moment Q (Stone, IAEA, INDC(NDS)-0833, 2021).", "Spin–orbit coupling is left out, which can move the gradients at and beside Pa and I. In our tests it moved some heavy elements' by next to nothing, and Bi's in Bi₂Se₃ by over half.", "The gradients are those of the magnetic state, whose order, uneven filling of the orbitals or slight distortion can give a site a gradient or an asymmetry that the structure's symmetry forbids. Where it makes a site's atoms differ, the largest is given. An NQR line leaves out the hyperfine field of that order, which would split it.", "The remaining notes are on the crystal's structure and ground state.", "Few compounds of Pa have been made, so a missing competing phase is likelier than usual.", "A partly filled 5f shell has several states in r²SCAN, and a calculation can end in one that is up to 0.1 eV per atom above the lowest, with another gap and another ranking of the magnetic orders.", "r²SCAN puts the filled 5f levels of protactinium too high and the empty ones too low, so the real gap may be much wider than r²SCAN's, as it was by 1.5 to 2 eV in our tests of three dioxides.", "r²SCAN+rVV10 can choose the wrong magnetic order, or give one to a crystal that really has none."], "caution": "The crystal's structure or ground state is in some doubt; see the notes after the results.", "structure": {"cell": {"a": 16.551, "b": 3.732, "c": 6.456, "beta": 110.54}, "sites": [["Pa", "4i", 0.25, 0, 0.2396], ["I", "4i", 0.3958, 0, 0.7147], ["Br", "4i", 0.1158, 0, 0.7949]], "relaxed_in": "r²SCAN+rVV10", "starting_structure": "a calculated one from the Alexandria database"}, "values": {"sites": {"Pa": {"Vzz_1e21_V_per_m2": null}, "I": {"Vzz_1e21_V_per_m2": 8.83, "asymmetry": 0.08, "isotope": "127I", "quadrupole_coupling_size_MHz": 147, "highest_NQR_line_MHz": 44.0}, "Br": {"Vzz_1e21_V_per_m2": 3.19, "asymmetry": 0.55, "Vzz_axis": "at 44° to its shortest bond (to Pa)", "isotope": "79Br", "quadrupole_coupling_size_MHz": 23.8, "highest_NQR_line_MHz": 12.5}}}, "ground_state": {"method": "r²SCAN+rVV10", "program": "dft", "energy_above_hull_meV_per_atom": 66, "magnetic_order": "antiferromagnetic"}, "notes_on_the_results": {"notes": ["In 10²¹ V/m², Vzz comes out as −18.1 (asymmetry 0.14) at Pa. That isn't given as a value, since the f shell may be partly filled, and this calculation can't be relied on for which of its orbitals are filled.", "By Löwdin's projections, Br's p orbital along the axis of Vzz holds 1.71 electrons, and the two across it 1.72 each on average. These counts move charge from anions to cations, so they compare only between sites with like neighbours, and to about 0.03 electron. In our tests an imbalance of under 0.2 electron followed the gradient poorly.", "The remaining notes are on the crystal's structure and ground state.", "The crystal's relaxation began in space group P-1 with 6 atoms in the primitive cell, and ended within 0.03 Å of the higher symmetry of space group C2/m.", "The ground state's moments on protactinium are the spins alone, without the orbital moments that spin–orbit coupling brings. The real moments on protactinium, and their order, may be quite different, or they may vanish."]}, "run_times": {"this_property": ["r²SCAN+rVV10 single point with electric field gradients (12 atoms, 120 k-points, spin-polarised): 57 s on 16 vCPUs (Intel Xeon).", "r²SCAN+rVV10 single point (12 atoms, 120 k-points, spin-polarised): 64 s on 16 vCPUs (Intel Xeon).", "Together these used 32 vCPU-minutes."]}}